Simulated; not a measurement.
{"formula": "MnAlPaO5", "space_group": "C2/c", "property": "magnetic ground state among collinear orders", "method": {"name": "r²SCAN+U (U = 1.7 eV on Mn)", "program": "dft", "known_error": "On oxides and halides with a U in our tests, it told rightly whether a magnet has a net moment or is an antiferromagnet in 158 of 184, missed measured ordered moments by 0.3 μB on average, and gave an order to 10 of 11 that really have none."}, "notes": ["The moments are spins alone, and a site's is that within a sphere whose radius is about 0.4 of its atom's shortest bond.", "A label such as O2 counts that element's sites, in the structure's order.", "The values with spin–orbit coupling rest on a further run, with no atom moved and the spins started along c. All the others leave it out.", "Few compounds of Pa have been made, so a missing competing phase is likelier than usual.", "In our tests on oxides of divalent Mn or Ni, the gap in r²SCAN with a U was mostly too narrow, by up to 1.8 eV.", "With spin–orbit coupling a gap in r²SCAN+U is usually too narrow, so it needn't be nearer the real one than the gap without."], "caution": "Some of these results are doubtful; see the notes after them.", "structure": {"cell": {"a": 5.859, "b": 9.229, "c": 6.75, "beta": 100.32}, "sites": [["Mn", "4e", 0, 0.3264, 0.25], ["Al", "4a", 0, 0, 0], ["Pa", "4e", 0, 0.6645, 0.25], ["O", "4e", 0, 0.9041, 0.25], ["O", "8f", 0.1499, 0.1668, 0.1146], ["O", "8f", 0.184, 0.4164, 0.4982]], "relaxed_in": "r²SCAN+U (U = 1.7 eV on Mn)", "starting_structure": "a calculated one from the Alexandria database"}, "values": {"magnetic_order": "antiferromagnetic", "kind_of_order_is_decided_in_this_method": true, "net_moment_μB_per_formula_unit": 0.0, "site_moments_μB": {"Mn": [3.91, -3.91], "O2": [0.03, -0.03]}, "with_spin_orbit": {"sizes_of_spin_moments_μB": {"Mn": 3.91}}, "without_it_on_the_same_k_points": {"sizes_of_spin_moments_μB": {"Mn": 3.91}}, "list_of_orders": [{"order": "the ground state's order (spins opposed in all of the Mn–Mn pairs at 4.29 Å and all at 4.67 Å)", "energy_meV_per_magnetic_atom": -19.9}, {"order": "spins opposed in half of the Mn–Mn pairs at 4.29 Å and all at 4.67 Å", "energy_meV_per_magnetic_atom": -19.0}, {"order": "spins opposed in none of the Mn–Mn pairs at 4.29 Å and all at 4.67 Å", "energy_meV_per_magnetic_atom": -16.6}, {"order": "spins opposed in all of the Mn–Mn pairs at 4.29 Å and half at 4.67 Å", "energy_meV_per_magnetic_atom": -13.9}, {"order": "parallel spins", "energy_meV_per_magnetic_atom": 0}]}, "ground_state": {"method": "r²SCAN+U", "program": "dft", "energy_above_hull_meV_per_atom": 272}, "notes_on_the_results": {"notes": ["By their coarse meshes of k-points, the list's energies can be several meV off.", "Spins are opposed in all of the Mn–Mn pairs at 4.29 Å and in all at 4.65 Å. The spins form alternating (001) layers, 3.3 Å apart.", "This is the lowest state found from ten collinear starts. The list's distances and energies, per Mn, are from rougher runs with fewer k-points, on the structure relaxed from parallel spins. With the two compared states relaxed and with the full k-points, this state lies 20 meV per Mn below parallel spins. The list leaves out further states, from −13.8 up."]}}